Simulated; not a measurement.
{"formula": "BaMoO3(SeO3)", "space_group": "P2_1/c", "property": "band gap under pressure", "method": {"name": "r²SCAN, from cells of slightly less and more volume with the shape and atoms relaxed, at 0 K", "program": "dft", "known_error": "In our tests of r²SCAN on nine mostly stiff crystals without moments, the gap's dE/d ln V was on average 1.0 eV from the measured one and its dE/dP 7 meV per GPa, though a soft crystal's error per GPa can be many times that."}, "notes": ["The remaining notes are on the crystal's structure and ground state.", "In a wide-gap oxide of Ti, V, Nb, Ta, Mo or W, the gap in r²SCAN is typically 0 to 15% below the measured edge of absorption, by our tests."], "caution": "Some of these results are doubtful; see the notes after them.", "values": {"gap_slope_with_pressure_meV_per_GPa": -14.2, "gap_slope_with_log_volume_eV": 0.8, "least_direct_gap_slope_with_log_volume_eV": 0.05, "hydrostatic_bulk_modulus_GPa": 56.6}, "structure": {"cell": {"a": 6.274, "b": 10.217, "c": 8.399, "beta": 95.21}, "sites": [["Ba", "4e", 0.2335, 0.1906, 0.0124], ["Mo", "4e", 0.2731, 0.5793, 0.2319], ["Se", "4e", 0.2084, 0.6025, 0.8243], ["O", "4e", 0.0611, 0.0173, 0.2254], ["O", "4e", 0.0834, 0.7388, 0.7409], ["O", "4e", 0.1058, 0.6137, 0.0043], ["O", "4e", 0.3114, 0.088, 0.6982], ["O", "4e", 0.3163, 0.5894, 0.4414], ["O", "4e", 0.4927, 0.153, 0.3258]], "relaxed_in": "r²SCAN", "starting_structure": "a calculated one from the Materials Project"}, "ground_state": {"method": "r²SCAN", "program": "dft", "energy_above_hull_meV_per_atom": 0, "band_gap_eV": 3.42, "magnetic_order": "none"}, "notes_on_the_results": {"notes": ["With 2% less and more volume (steps of 0.02 in ln V), and the shape and atoms relaxed, the pressure changes by +1.21 and −1.06 GPa, which is a bulk modulus of 56.6 GPa. Each 1% of volume changes a by 0.38%, b by 0.17% and c by 0.45%, and the angles too.", "The r²SCAN gap changes by −16 meV when squeezed and by +16 meV when stretched, so dE/d ln V is 0.80 eV and dE/dP is −14.2 meV per GPa.", "The least direct gap changes by −1 meV when squeezed and by +1 meV when stretched, so its dE/d ln V is 0.05 eV and its dE/dP is −0.8 meV per GPa.", "A slope of under 1 eV in the volume is within the method's error, so even its sign is unsure."]}, "run_times": {"this_property": ["r²SCAN relaxation in a fixed cell, 7 runs (36 atoms, 72 k-points): from 36 s (2 steps) to 95 s (7 steps) on 16 vCPUs (AMD EPYC), summing to 8.1 min.", "r²SCAN single point with band energies, 3 runs (36 atoms, bands at 73 k-points): from 27 s to 33 s (both of those: 24 k-points) on 16 vCPUs (AMD EPYC), summing to 88 s.", "Together these used 2.6 vCPU-hours."]}}